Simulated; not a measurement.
{"material": "R-3m Bi₃Se₄(0001) on Pm-3m YbPd(111)", "family": "joints between two conductors", "design": {"substrate": "YbPd", "film": "Bi3Se4", "fit": 1}, "method": "One abrupt interface between two stoichiometric slabs in vacuum, at 0 K, with the film strained to the substrate. Indices are on the axes of each space group's standard setting. Each crystal was relaxed beforehand in r²SCAN+rVV10 in VASP. The learned potential PET-MAD ranked its faces and endings, and with D3 chose the arrangement, and but for magnetic metals and some other magnets set the film's thinning and inner displacements and each slab's far face, which DFT holds as they are. r²SCAN+rVV10 in our DFT code (PAW, 480 eV, dipole correction) relaxed up to 6 Å on each side of the interface, and the same atoms of each slab alone, for up to three pairs of endings. The values are those of the pair with the highest work of separation less the cost of its two cuts, which is the potential's less what the bare slabs gain in DFT.", "check_against_measurements": {"summary": "The works were compared with published values for 30 pairs. The 6 pairs of solid elements, whose values rest on estimated surface energies, were 0.27 J/m² off (root mean square), but the 24 of a metal on a carbide, nitride or boride, mostly measured as liquid drops and then raised by 28% (the median by which the solid metals' calculated surface energies exceed their liquids' measured surface tensions), were 1.3 J/m² too high on average, and their differences hardly beat predicting none (1.15 against 1.26 J/m²). The work functions of 41 faces, nearly all of elements, were 0.31 eV off, and 0.11 eV too low on average. Works between other compounds, and the distance, are unchecked. About a fifth of the library was added after this comparison: most of its magnets, ordered alloys and semimetals, every crystal of over 24 atoms, and those with Pr, Nd or a noble gas.", "properties": {"work of separation": {"bar": "missed, with an error in a change of 1.18 J/m², against a bar of 0.45 and 1.44 for predicting no change", "least_change_taken_as_resolved": "1.45 J/m²"}, "contact potential": {"bar": "missed, with an error in a change of 0.41 eV, against a bar of 0.30 and 0.82 for predicting no change", "least_change_taken_as_resolved": "0.45 eV"}}}, "warnings": ["Nothing tests how far the two crystals would react in time, or whether this interface could be grown. Other faces, endings or oxygen contents can give very different values."], "caution": "Some of these results are doubtful; see the notes after them.", "substrate": {"formula": "YbPd", "space_group": "Pm-3m", "lattice_lengths_A": [3.39, 3.39, 3.39], "face": "(111)", "cells_in_the_ending": 1, "outer_planes_before_relaxing": "Yb, Pd at 1.0 Å, Yb at 2.0 Å, Pd at 2.9 Å", "on_the_relaxed_bare_face": "each element's outermost atom lies at a depth of 0.0 Å for Yb and 1.2 Å for Pd", "bare_work_function_eV": 2.7}, "film": {"formula": "Bi3Se4", "space_group": "R-3m", "lattice_lengths_A": [4.327, 4.327, 37.874], "face": "(0001)", "cells_in_the_ending": 1, "outer_planes_before_relaxing": "Se, Bi at 1.4 Å", "on_the_relaxed_bare_face": "each element's outermost atom lies at a depth of 0.0 Å for Se and 1.5 Å for Bi", "note": "The lattice lengths are the unstrained crystal's, and the bare levels the strained film's.", "bare_work_function_eV": 4.44}, "fit": "4 cells of Bi₃Se₄(0001) on 3 of YbPd(111), with [11-20] along [1-21], in 59.7 Å² and 64 atoms; the film is strained by −4.0% and −4.0% in the plane and +6.4% along its normal", "values": {"work_of_separation_J_per_m2": 2.75, "shortest_distance_across_A": 2.62, "contact_potential_eV": 1.74}, "standard_errors": {}, "definitions": {"work_of_separation_J_per_m2": "The energy to part the interface into two relaxed slabs, with the film still strained.", "shortest_distance_across_A": "The shortest distance between an atom of the substrate and one of the film.", "contact_potential_eV": "The film's work function less the substrate's, on the bare faces that join."}, "search": ["the learned potential PET-MAD, with D3's dispersion, relaxed 32 placings of 2 pairs of endings, and has a work of separation of 2.25 J/m² for this one", "YbPd ends, before relaxing and in one cell of its face, in Yb, Pd at 1.0 Å, Yb at 2.0 Å, Pd at 2.9 Å", "Bi₃Se₄ ends, before relaxing and in one cell of its face, in Se, Bi at 1.4 Å", "the potential has no spin, and was given Ca in place of Yb"], "other_endings": ["in the same DFT with YbPd ending in Pd, Yb at 1.0 Å, Pd at 2.0 Å, Yb at 2.9 Å, which ranks 0.95 J/m² behind: contact potential +0.54 eV and work of separation 1.75 J/m², with a bare work function of 3.90 eV for YbPd and Se–Pd nearest across (its joined cell's furthest atom, of Se, moved 2.02 Å; less sure, for a rearranged joined cell, the start of a reaction or of mixing and a slab that may have changed form)"], "bonding": "shortest distance across 2.62 Å (Se–Pd, the film's atom first); contacts within 1.17 times their covalent radii and 0.7 Å of both atoms' shortest: Se–Pd 3.3 per nm² at 2.62–2.63 Å, Se–Yb 25.1 per nm² at 2.75–3.00 Å, Bi–Yb 3.3 per nm² at 3.24–3.39 Å", "structure": {"cell_A": [[0.0, 8.303, 0.0], [-7.191, -4.152, 0.0], [0.0, 0.0, 38.4]], "symbols": "Pd Yb Pd Yb Pd Yb Pd Yb Pd Yb Pd Yb Pd Yb Pd Yb Pd Yb Pd Yb Pd Yb Pd Yb Pd Yb Pd Yb Pd Yb Pd Yb Pd Yb Pd Yb Se Bi Se Bi Se Bi Se Se Bi Se Bi Se Bi Se Se Bi Se Bi Se Bi Se Se Bi Se Bi Se Bi Se", "substrate_atoms": 36, "positions_from_the_learned_potential_A": [[-4.78, 2.77, 7.08], [-2.39, 1.38, 7.4], [-4.79, -0.0, 8.57], [-4.79, 2.77, 9.76], [-2.39, 1.38, 10.69], [-4.79, -0.0, 11.72], [-4.82, 2.78, 12.8], [-2.4, 1.43, 13.74], [-4.84, 0.09, 14.93], [-4.79, 2.9, 15.91], [-2.46, 1.45, 16.55], [-4.9, 0.29, 18.3], [-7.18, -1.38, 7.08], [-4.78, 5.53, 7.4], [-7.19, 4.15, 8.57], [-7.19, -1.39, 9.76], [-4.79, 5.53, 10.69], [-7.19, 4.15, 11.72], [-7.16, -1.41, 12.78], [-4.76, 5.53, 13.78], [-0.01, 8.24, 14.9], [-7.1, -1.53, 15.87], [-4.74, 5.53, 16.91], [-0.42, 7.87, 18.39], [-2.39, 6.92, 7.08], [-7.18, 1.38, 7.4], [-2.39, 4.15, 8.57], [-2.39, 6.92, 9.76], [-7.19, 1.38, 10.69], [-2.39, 4.15, 11.72], [-2.41, -1.36, 12.76], [-0.03, 5.5, 13.69], [-2.33, 4.14, 15.08], [-2.49, -1.36, 15.8], [-7.15, 1.39, 16.44], [-1.76, 4.02, 18.35], [-3.46, 3.1, 31.32], [-5.85, 3.1, 29.8], [-4.65, 1.02, 27.71], [-7.05, 1.02, 25.96], [-5.82, 3.15, 24.41], [-4.85, 0.95, 21.97], [-6.97, 1.45, 20.15], [-3.46, -1.05, 31.32], [-5.85, -1.05, 29.8], [-4.65, 5.17, 27.71], [-7.05, -3.13, 25.96], [-5.85, -1.05, 24.31], [-3.95, -1.88, 21.28], [-6.63, -2.03, 18.77], [-7.05, 1.03, 31.32], [-2.25, 5.18, 29.8], [-1.06, 3.1, 27.71], [-3.46, 3.1, 25.96], [-2.27, 5.13, 24.4], [-0.84, 1.89, 21.29], [-3.26, 2.16, 19.96], [-7.05, -3.12, 31.32], [-2.25, 1.03, 29.8], [-1.06, 7.25, 27.71], [-3.46, -1.06, 25.96], [-2.28, 1.0, 24.25], [-1.12, 7.24, 22.14], [-3.02, 6.5, 18.65]], "relaxed_positions_A": [[-4.78, 2.77, 7.08], [-2.39, 1.38, 7.4], [-4.79, -0.0, 8.57], [-4.79, 2.77, 9.76], [-2.39, 1.38, 10.69], [-4.79, -0.0, 11.72], [-4.72, 2.82, 12.76], [-2.42, 1.15, 13.77], [-4.79, -0.05, 15.24], [-4.56, 2.92, 15.78], [-2.3, 0.84, 16.5], [-4.44, 0.56, 18.54], [-7.18, -1.38, 7.08], [-4.78, 5.53, 7.4], [-7.19, 4.15, 8.57], [-7.19, -1.39, 9.76], [-4.79, 5.53, 10.69], [-7.19, 4.15, 11.72], [-7.32, -1.35, 12.85], [-4.96, 5.66, 13.76], [-0.07, 8.21, 15.09], [-7.55, -1.17, 16.18], [-5.31, 5.56, 16.56], [-0.12, 8.21, 18.43], [-2.39, 6.92, 7.08], [-7.18, 1.38, 7.4], [-2.39, 4.15, 8.57], [-2.39, 6.92, 9.76], [-7.19, 1.38, 10.69], [-2.39, 4.15, 11.72], [-2.36, -1.53, 12.86], [0.15, 5.57, 13.82], [-2.37, 4.09, 14.38], [-2.5, -2.0, 16.14], [-6.84, 1.6, 16.68], [-0.9, 4.51, 19.45], [-3.31, 2.81, 31.75], [-5.7, 2.81, 30.23], [-4.51, 0.73, 28.14], [-6.91, 0.73, 26.39], [-5.69, 2.83, 24.81], [-4.21, 0.88, 22.17], [-6.13, 2.19, 20.36], [-3.31, -1.34, 31.75], [-5.7, -1.34, 30.23], [-4.51, 4.88, 28.14], [-6.91, -3.42, 26.39], [-5.71, -1.35, 24.79], [-3.52, -2.06, 21.53], [-6.18, -1.67, 18.78], [-6.91, 0.74, 31.75], [-2.11, 4.89, 30.23], [-0.91, 2.81, 28.14], [-3.31, 2.8, 26.39], [-2.12, 4.9, 24.79], [-1.69, 1.7, 20.85], [-2.81, 3.0, 17.91], [-6.91, -3.41, 31.75], [-2.11, 0.74, 30.23], [-0.91, 6.96, 28.14], [-3.31, -1.35, 26.39], [-2.12, 0.69, 24.78], [-0.86, 7.51, 22.4], [-2.53, 6.75, 18.95]], "largest_force_eV_per_A": 0.07}, "notes_on_the_results": {"warnings": ["The joined cell has rearranged, moving an atom of Yb in YbPd by 2.3 Å and an atom of Se in Bi₃Se₄ by 3.2 Å, and another search could end elsewhere.", "The crystals have begun to react or mix, and the values include that. These atoms have lost at least half of their shortest bonds to their own crystal, and are bonded to the other: 1 Yb of YbPd (from Pd to Se), 3 Bi of Bi₃Se₄ (from Se to Yb), 2 Se of Bi₃Se₄ (from Bi to Pd) and 1 Se of Bi₃Se₄ (from Bi to Yb).", "In the joined cell, through much of the slab of YbPd, some distances between neighbours have changed by about 0.4 Å beyond any strain, so it may no longer have the structure that is named.", "In the joined cell, through much of the slab of Bi₃Se₄, some distances between neighbours have changed by about 1.0 Å beyond any strain, so it may no longer have the structure that is named."]}, "run_times": ["structure search with the learned potential PET-MAD and D3 (64 atoms): 221 s on 16 vCPUs (AMD EPYC).", "r²SCAN+rVV10 relaxation of a slab in our DFT code, 5 runs (36 to 64 atoms): 300 to 3,615 s each on 16 vCPUs (AMD EPYC, Intel Xeon).", "r²SCAN+rVV10 single point of a slab in our DFT code, 4 runs (36 to 64 atoms): 317 to 1,962 s each on 16 vCPUs (AMD EPYC).", "r²SCAN+rVV10 relaxation of a slab in our DFT code (28 atoms): 29 s on 16 vCPUs (AMD EPYC).", "r²SCAN+rVV10 single point of a slab in our DFT code (28 atoms): 59 s on 16 vCPUs (Intel Xeon)."]}